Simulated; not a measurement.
{"formula": "ZnZrNb2O8", "space_group": "P2", "property": "lattice thermal conductivity", "of": {"temperature_K": 600}, "method": {"name": "the phonons' Boltzmann equation with three-phonon, four-phonon and isotope scattering, and wave-like tunnelling between branches, on forces from r²SCAN", "program": "The DFT code, phono3py 4.13 and FourPhonon 1.3, with our own scripts for the force constants", "known_error": "In our test of r²SCAN near 300 K on 7 crystals with such strongly damped phonons, it was typically a factor of 1.4 from the measured value, and mostly too low."}, "notes": ["The crystal is taken as perfectly ordered, and any mixing of its elements on one kind of site, as in a solid solution, would usually lower the conductivity, and greatly if their masses differ widely.", "The conductivity is a mean over directions, for the perfect lattice as it is at 0 K, whether or not that survives to this temperature.", "The force constants were fitted to the forces in 142 randomly displaced supercells, with Born charges found by perturbation theory with r²SCAN.", "The strongest bonds set the cubic forces' share, which says little of a loosely held atom.", "The carriers' medians are weighted by the heat that each mode carries, and that of the free path needn't be the product of the other two. These medians follow whichever modes still carry the heat, so more scattering can raise them.", "Branches are counted from the lowest at each wavevector.", "The phonons' mesh has 729 wavevectors, and a listed mode's share of the heat is that of all its equivalent wavevectors together. The modes nearest Γ also stand for the longer waves that the mesh misses, so their shares, and those of the lowest frequencies, depend on the mesh. The four-phonon rates are sampled at random, so the lifetime and share of a mode that is scattered mostly that way can be far off.", "Tunnelling between branches is in the conductivity, and is left out of the shares of the heat and of the medians.", "An element's sites are numbered in the order in which the structure lists them.", "Wavevectors q are in the reciprocal axes of the conventional cell.", "The remaining notes are on the crystal's structure and ground state.", "In a wide-gap oxide of Ti, V, Nb, Ta, Mo or W, the gap in r²SCAN is typically 0 to 15% below the measured edge of absorption, by our tests."], "caution": "Some of these results are doubtful; see the notes after them.", "values": {"conductivity_W_per_m_K": 2.1, "conductivity_by_axis_W_per_m_K": {"a": 2.2, "b": 1.5, "c": 2.7}, "isotopically_pure_conductivity_W_per_m_K": 2.1, "conductivity_in_100_nm_grains_W_per_m_K": 2.0, "conductivity_by_axis_within_one_100_nm_grain_W_per_m_K": {"a": 2.0, "b": 1.4, "c": 2.5}, "frequency_below_which_heat_is_carried_in_100_nm_grains_cm-1": {"50%": 78, "90%": 363}, "percent_of_heat_by_the_lowest_three_branches_in_100_nm_grains": 63, "lattice_thermal_diffusivity_mm2_per_s": 0.64, "isochoric_heat_capacity_MJ_per_m3_K": 3.29, "heat_carriers": {"median_free_path_nm": 5.1, "median_speed_km_per_s": 2.8, "median_lifetime_ps": 1.7, "percent_of_heat_capacity_that_carries_half_the_heat": 0.87}, "frequency_below_which_heat_is_carried_cm-1": {"50%": 72, "90%": 330}, "percent_of_heat_by_frequency_cm-1": {"0 to 100": 64, "100 to 200": 18, "200 to 300": 7, "300 to 400": 3, "400 to 500": 2, "500 to 600": 2, "over 600": 3}, "percent_of_heat_by_branch": {"1": 20, "2": 25, "3": 22, "4": 3, "5": 2, "6": 3, "7 to 36": 25}, "modes_that_carry_the_most_heat": [{"branch": 3, "at": "q = (0, 0, 1/9)", "equivalent_wavevectors": 2, "frequency_cm-1": 52, "speed_km_per_s": 6.7, "lifetime_ps": 6.0, "percent_of_heat": 3.4}, {"branch": 3, "at": "q = (1/9, 0, 0)", "equivalent_wavevectors": 2, "frequency_cm-1": 53, "speed_km_per_s": 6.7, "lifetime_ps": 5.4, "percent_of_heat": 3.2}, {"branch": 2, "at": "q = (0, 0, 1/9)", "equivalent_wavevectors": 2, "frequency_cm-1": 29, "speed_km_per_s": 3.9, "lifetime_ps": 12, "percent_of_heat": 2.2}, {"branch": 3, "at": "q = (0, 1/9, 1/9)", "equivalent_wavevectors": 4, "frequency_cm-1": 62, "speed_km_per_s": 6.1, "lifetime_ps": 2.9, "percent_of_heat": 2.1}, {"branch": 2, "at": "q = (1/9, 1/9, 0)", "equivalent_wavevectors": 4, "frequency_cm-1": 35, "speed_km_per_s": 3.6, "lifetime_ps": 7.5, "percent_of_heat": 2.1}, {"branch": 3, "at": "q = (0, 1/9, 0)", "equivalent_wavevectors": 2, "frequency_cm-1": 39, "speed_km_per_s": 5.9, "lifetime_ps": 5.5, "percent_of_heat": 2.0}, {"branch": 1, "at": "q = (0, 0, 1/9)", "equivalent_wavevectors": 2, "frequency_cm-1": 23, "speed_km_per_s": 3.3, "lifetime_ps": 14, "percent_of_heat": 1.9}, {"branch": 2, "at": "q = (1/9, 0, 0)", "equivalent_wavevectors": 2, "frequency_cm-1": 29, "speed_km_per_s": 3.6, "lifetime_ps": 9.2, "percent_of_heat": 1.6}], "heat_capacity_weighted_anharmonic_linewidth_percent_of_frequency": 7.0, "cubic_forces_at_classical_thermal_displacements_percent_of_harmonic": 20, "four_phonon_percent_of_heat_carrying_phonons_scattering": 15, "tunnelling_percent_of_conductivity": 41}, "structure": {"cell": {"a": 4.822, "b": 5.733, "c": 5.06, "beta": 91.12}, "sites": [["Zn", "1a", 0, 0, 0], ["Zr", "1b", 0, 0.3766, 0.5], ["Nb", "1c", 0.5, 0.5244, 0], ["Nb", "1d", 0.5, 0.8899, 0.5], ["O", "2e", 0.233, 0.0843, 0.3406], ["O", "2e", 0.2424, 0.3191, 0.838], ["O", "2e", 0.2771, 0.5901, 0.3168], ["O", "2e", 0.285, 0.8039, 0.8114]], "relaxed_in": "r²SCAN", "starting_structure": "a calculated one from the Materials Project"}, "ground_state": {"method": "r²SCAN", "program": "dft", "energy_above_hull_meV_per_atom": 17, "magnetic_order": "none"}, "notes_on_the_results": {"notes": ["The conductivity would be 11% higher without four-phonon scattering, and unchanged in the relaxation-time approximation.", "Our own correction for the longest sound waves, which phono3py's mesh samples poorly, gives 8% of the conductivity.", "The grains' walls are taken to scatter every phonon. The conductivity in grains includes 0.87 W/(m K) of tunnelling, which was calculated again with the walls' scattering added to the modes' widths. The values by axis within one grain include tunnelling.", "Tunnelling isn't calculated again for the mean values without four-phonon scattering and with one isotope of each element, but is held at 0.86 W/(m K).", "By the fitted force constants, the lowest optical mode at Γ is 111 cm⁻¹, with 43% of its kinetic energy on Nb (23% on Nb1 and 20% on Nb2), 26% on Zr, 18% on Zn and 14% on O; and the lowest mode of the waves that double the cell, at q = (0, 1/2, 0), is 44 cm⁻¹, with 44% of its kinetic energy on Nb (27% on Nb1 and 17% on Nb2), 31% on Zr, 13% on Zn and 12% on O. A mode can be low because its atoms are heavy, so these shares needn't show which atom is held most loosely.", "At 600 K its phonons are strongly damped. Heat then also shifts their frequencies, which is left out, and can change the value by a third or more.", "A separate calculation of its harmonic spectrum, by frozen waves, found no imaginary mode at its own wavevectors."]}, "run_times": {"this_property": ["Drawing of randomly displaced supercells: 2 s on 4 vCPUs (Intel Xeon).", "r²SCAN single point, 42 runs: from 7 s (60 atoms, 2×2×2 k-mesh) to 13 s (60 atoms, 12 k-points) on 16 vCPUs (AMD EPYC), summing to 7.0 min.", "r²SCAN single point, 104 runs: from 11 s (48 atoms, 4 k-points) to 27 s (60 atoms, 6 k-points) on 4 vCPUs (AMD EPYC), summing to 32 min.", "r²SCAN DFPT permittivity and Born charges with their ground state (12 atoms, 72 k-points, further k-points of its own for the field's response): 11 s on 16 vCPUs (AMD EPYC).", "phono3py and FourPhonon, phonon Boltzmann transport with three-phonon scattering and randomly sampled four-phonon processes, after a fit of force constants to given forces (12 atoms, 729 three-phonon q-points): 7.7 min on 16 vCPUs (AMD EPYC).", "Together these used 6.1 vCPU-hours."]}}